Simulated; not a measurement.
{"formula": "Cu3AsS4", "space_group": "I-42m", "property": "point defect", "of": {"defect": "N on S's site"}, "method": {"name": "r²SCAN supercell at one k-point, searched from several starting structures in PBEsol, corrected for its size, and set against HSE06's band edges", "program": "VASP 6.6.1, with our DFT code for the band edges and the permittivity, and pydefect 0.10.1 for the correction", "known_error": "Twenty-four acceptors' levels were 0.26 eV from measured ones on average, and mostly too deep; formation energies were 0.5 eV off for Schottky and Frenkel pairs, nearly all in halides, and a like calculation of neutral oxygen vacancies was 0.8 eV off; those tests had no host whose gap r²SCAN closes."}, "notes": ["Charges from +1 to −1 were calculated, in a supercell of 48 atoms whose images lie 9.8 Å apart. There, at one mean-value k-point, away from Γ, VASP relaxed eight defect structures with PBEsol, and then, with r²SCAN, the best at each charge that the defect held. A relaxation stops, often at its first step in the second functional, once it is predicted to gain under 4 meV more in the first or 8 meV in the second, and that gain is counted. One that runs out of steps may have up to 50 meV left. The size correction (after Kumagai and Oba) uses a static permittivity of 15.9 to 16.4 by axis, from our DFT code's perturbation theory with r²SCAN. That functional gives this crystal next to no gap, so the permittivity is a rough one, from a coarse k-mesh that avoids the points of high symmetry.", "N₂ is taken as no richer than at 1000 K and 1 bar, and all else is at 0 K.", "Only the nearest neighbours are listed, so longer bonds may be left out.", "The remaining notes are on the crystal's structure and ground state.", "r²SCAN puts Cu's and Ag's filled d levels too high, so such a compound's gap is typically 0.6 to 1.1 eV too narrow, and can close."], "caution": "Some of these results are doubtful; see the notes after them.", "structure": {"cell": {"a": 5.259, "c": 10.481}, "sites": [["Cu", "2a", 0, 0, 0], ["Cu", "4d", 0, 0.5, 0.25], ["As", "2b", 0, 0, 0.5], ["S", "8i", 0.2531, 0.2531, 0.1258]], "relaxed_in": "r²SCAN", "starting_structure": "a calculated one from the Materials Cloud three-dimensional crystals database, as copied in the data set Massive Atomic Diversity"}, "values": {"host_band_gap_eV": 0.73, "stable_charges": [0, -1], "further_charges_may_be_stable": true, "transition_levels": [{"charges": "0/-1", "above_valence_band_eV": null, "below_conduction_band_eV": null}], "formation_energy_with_fermi_level_at_valence_band_top_eV": {"0": null, "-1": 3.47}, "formation_energy_with_fermi_level_in_mid_gap_eV": 3.1, "growth_for_these_energies": {"favours_the_defect": "most", "chemical_potentials_from_elements_at_0_K_eV": {"N": -1.03, "S": 0.0}, "in_equilibrium_with": ["the phases into which the crystal would decompose, in its place", "N₂ gas at 1000 K and 1 bar", "solid Cu₉As₄S₁₂ (structure by analogy)", "solid CuS from our own calculations"]}}, "ground_state": {"method": "r²SCAN", "program": "our DFT code", "energy_above_hull_meV_per_atom": 22, "magnetic_order": "none"}, "notes_on_the_results": {"notes": ["Aligned by the mean electrostatic potential, HSE06's valence-band top lies 0.61 eV below r²SCAN's, and its conduction-band bottom 0.10 eV above r²SCAN's, whose gap is 0.02 eV with the supercell's settings. Since its bands meet or nearly do, r²SCAN's edges needn't be the same states as HSE06's, so whatever rests on them is rough. Unless it is said below, a deep level stays put while those edges move, so its depth changes by that edge's shift.", "The level (0/−1) isn't settled: at a charge of 0, not every starting structure settled in the search for a distortion that traps its hole. It isn't known whether the defect can turn positive.", "At a charge of −1, it has 1 As at 1.78 Å and 3 Cu at 1.97 to 2.00 Å, where S had 1 As at 2.26 Å and 3 Cu at 2.27 to 2.30 Å.", "These energies put the crystal 22 meV per atom above its competing phases of other formulas, which is within the functional's error, so it is taken as level with them, which narrows the chemical potentials' range or fixes them.", "These further numbers aren't settled. By r²SCAN's own states, at +1, 0 and −1, (0/−1) lies 1.41 eV inside the valence band. A carrier in a wide orbital is counted from its band edge there, and moves with it from r²SCAN to HSE06. The energy of so spread a hole depends on the cell. At its one k-point, the perfect crystal's highest filled level lies 0.13 eV below the valence-band top.", "These numbers aren't settled, and are only for information. With the Fermi level at the valence-band top, the formation energy came out at 3.44 eV or less at a charge of 0. A bound isn't a run's energy, but that of the next charge with a weakly bound carrier added.", "With the Fermi level at the valence-band top, the formation energy is 5.09 eV at a charge of +1. By these runs that charge is never stable, and in a larger cell the defect may not keep it."]}, "run_times": {"this_property": ["Our DFT code, r²SCAN single point, 2 runs (8 atoms): 7 s (75 k-points) and 11 s (245 k-points) on 4 vCPUs (AMD EPYC).", "Our DFT code, r²SCAN single point with band energies, 3 runs (8 atoms, 147 k-points): from 12 s (bands at 4 k-points) to 22 s (bands at 90 k-points) on 4 vCPUs (AMD EPYC), summing to 47 s.", "Our DFT code, r²SCAN single point with band energies (8 atoms, 147 k-points, bands at 463 k-points): 17 s on 16 vCPUs (AMD EPYC).", "Our DFT code, HSE06 single point with band energies, 2 runs (8 atoms, 5×5×5 k-mesh): 54 s (bands at 3 k-points) and 58 s (bands at 4 k-points) on 16 vCPUs (AMD EPYC).", "Our DFT code, HSE06 single point (8 atoms, 5×5×5 k-mesh): 28 s on 16 vCPUs (AMD EPYC).", "Our DFT code, r²SCAN DFPT permittivity and Born charges with their ground state (8 atoms, 75 k-points): 3.4 min on 4 vCPUs (AMD EPYC).", "Our DFT code, r²SCAN DFPT Γ-point phonons with their ground state (8 atoms, 75 k-points): 24 min on 4 vCPUs (AMD EPYC).", "pydefect, finite-size charge corrections, 7 runs: 2 to 3 s each on 4 vCPUs, summing to 19 s.", "Its runs, timed or not, include those on the perfect crystal, and any on an element, but not those behind its hull of competing phases."]}}